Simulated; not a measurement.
{"formula": "MoSi2", "space_group": "P6_222", "property": "point defect", "of": {"defect": "C on Si's site"}, "method": {"name": "HSE06 supercell at one k-point, with the atoms relaxed from where r²SCAN left them after a search in PBEsol, and corrected for its size, with r²SCAN's changes of energy in a larger supercell of 162 atoms", "program": "VASP 6.6.1, with our DFT code for the band gap and the permittivities, and pydefect 0.10.1 for the correction", "known_error": "This sort of defect wasn't checked systematically, but donors' levels deeper than 0.1 eV were 0.3 eV from measured ones on average, and anion vacancies' 0.5 eV; those tests had no larger supercell and no relaxation in the hybrid."}, "notes": ["Charges from +2 to −4 were calculated, in a supercell of 72 atoms whose images lie 10.3 Å apart. There, at one mean-value k-point, away from Γ, VASP relaxed 39 defect structures with PBEsol, and then, with r²SCAN, the best at each charge that the defect held. A relaxation stops, often at its first step in the second functional, once it is predicted to gain under 4 meV more in the first or 8 meV in the second, and that gain is counted. One that runs out of steps may have up to 50 meV left. The size correction (after Kumagai and Oba) uses a static permittivity of 47 to 55 by axis.", "An electron that might trap itself beside it wasn't sought. Only the nearest neighbours are listed, so longer bonds may be left out.", "The remaining notes are on the crystal's structure and ground state.", "A real form can lie above another if it is made at high pressure or temperature. DFT can also misrank two forms, as r²SCAN puts rutile above anatase, and hcp Co above bcc.", "In an intermetallic compound, boride, carbide or silicide of a transition metal, the gap in r²SCAN can be too wide as well as too narrow."], "caution": "Some of these results are doubtful; see the notes after them.", "values": {"host_band_gap_eV": 0.54, "stable_charges": null, "transition_levels": [{"charges": "0/-2", "above_valence_band_eV": null, "below_conduction_band_eV": null}, {"charges": "-2/-4", "above_valence_band_eV": null, "below_conduction_band_eV": null}]}, "structure": {"cell": {"a": 4.584, "c": 6.576}, "sites": [["Mo", "3c", 0.5, 0, 0], ["Si", "6i", 0.1639, 0.3278, 0]], "relaxed_in": "r²SCAN", "starting_structure": "a calculated one from the Materials Project"}, "ground_state": {"method": "r²SCAN", "program": "our DFT code", "energy_above_hull_meV_per_atom": 30, "magnetic_order": "none"}, "notes_on_the_results": {"notes": ["VASP then relaxed the perfect cell and five of the defect's structures in HSE06, on the same lattice. The perfect cell's atoms hardly moved. The valence-band top is the perfect cell's highest level, moved by r²SCAN's step from its k-point to the true top, and the gap of 0.5 eV is HSE06's by our DFT code.", "With r²SCAN, VASP also relaxed the states that are stable or nearly so in a larger supercell, of 162 atoms whose images lie 13.2 Å apart, and corrected them likewise. That changed their energies by 0.00 eV at 0, +0.01 eV at −2 and +0.08 eV at −4. HSE06 wasn't run in that cell, and its energies at those charges are given the same changes.", "As the Fermi level rises through the gap, the defect's charge seems to go from 0 to −2, then −4. (0/−2) isn't settled: at a charge of −1, its hole might trap itself in so polar a crystal, and no distortion that would trap it was calculated. Whatever that state's energy, the charges 0 and −2 cross 0.26 eV above the valence-band top and 0.28 eV below the conduction-band bottom. The charge of 0 may not be stable at all, since the state at a charge of −1 may lie lower. (−2/−4) isn't settled: at a charge of −3, its hole might trap itself in so polar a crystal, and no distortion that would trap it was calculated. Whatever that state's energy, the charges −2 and −4 cross 0.40 eV above the valence-band top and 0.14 eV below the conduction-band bottom. The charge of −2 may not be stable at all, since the state at a charge of −3 may lie lower. No positive state was found to be stable in the gap.", "Counting from the valence-band top, the study from r²SCAN's energies, in the same gap, has (0/−2) unsettled at 0.28 eV; (−2/−4) unsettled at 0.48 eV. Not all of that study's levels are settled.", "At a charge of 0, it has 4 Si at 2.25 to 2.70 Å and 4 Mo at 2.39 to 2.59 Å, where Si had 5 Si at 2.55 to 2.67 Å and 5 Mo at 2.57 to 2.67 Å, and lies 0.3 Å off the site. At a charge of −2, it has 3 Si at 1.91 to 2.03 Å and 3 Mo at 2.19 to 2.67 Å, where Si had 5 Si at 2.55 to 2.67 Å and 5 Mo at 2.57 to 2.67 Å, and lies 1.2 Å off the site. At a charge of −4, it has 4 Si at 1.92 to 2.65 Å and 2 Mo at 2.06 Å, where Si had 5 Si at 2.55 to 2.67 Å and 5 Mo at 2.57 to 2.67 Å, and lies 1.5 Å off the site.", "The defect's own relaxation in HSE06 gained 0.01 eV at 0, 0.01 eV at −2 and 0.01 eV at −4.", "These further numbers aren't settled. States at a charge of −1 and −3 aren't counted, since a carrier is held only weakly or loosely, and a distortion that wasn't calculated might trap it. If they are counted, then by HSE06's own states, at 0, −1, −2, −3 and −4, (0/−1) lies 0.20 eV above the valence-band top, the metastable (−3/−4) lies 0.25 eV above the valence-band top, (−1/−2) lies 0.23 eV below the conduction-band bottom and the uncounted state at a charge of −3 misses being stable by 0.14 eV.", "The remaining notes are on the crystal's structure and ground state.", "The crystal lies 30 meV per atom above another structure of this formula, a measured one (COD 1010282) in space group I4/mmm."]}, "run_times": {"this_property": ["Our DFT code, r²SCAN single point (9 atoms, 100 k-points): 3 s on 4 vCPUs (Intel Xeon 6975P-C).", "Our DFT code, HSE06 single point with band energies (9 atoms, 144 k-points, bands at 1 k-point): 24 s on 16 vCPUs (AMD EPYC).", "Our DFT code, r²SCAN single point with band energies (9 atoms, 245 k-points, bands at 4 k-points): 6 s on 4 vCPUs (AMD EPYC).", "Our DFT code, r²SCAN DFPT Γ-point phonons, permittivity and Born charges with their ground state (9 atoms, 384 k-points, 1,152-point k-mesh for the density and further k-points of its own for the field's response): 2.8 min on 4 vCPUs (Intel Xeon Platinum 8488C).", "pydefect, finite-size charge corrections, 47 runs: 1 to 4 s each on 4 vCPUs, summing to 1.9 min.", "Its runs, timed or not, include those on the perfect crystal, and the semilocal search for the defect's structures."]}}